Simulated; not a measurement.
{"material": "amorphous SiO₂/largely crystalline HfO₂ with an oxide layer of 50% Ga and 50% Sn, at 3.6×10¹⁴ cations/cm²", "family": "thinner and thicker dipole layers between amorphous silica and largely crystalline hafnia", "design": {"dopant": "Sn", "codopant": "Ga", "share": 50, "cations": 4}, "added_cations_1e14_per_cm2": {"Ga": 1.81, "Sn": 1.81}, "method": "Learned potentials made this structure. NEP89 quenched the two films, and PET-MAD relaxed them, and then, with every mass set to 25 u, melted the middle of the stack at 5000 K, held it at 3200 K for 4.5 ps, cooled it to 1400 K in 9 ps and then to 100 K, and relaxed it. r²SCAN at 500 eV (PAW, Γ point, dipole correction) then relaxed it for up to 12 steps, towards 0.12 eV/Å. Atoms tagged 0 stayed where the potentials put them, and those tagged 2 moved as one body. The undoped stacks' and crystalline oxides' values were calculated beforehand in the DFT code, with the same PAW files. A threshold shift is the vacuum step of a blank, which is the same stack with a layer of HfO₂, less this stack's. The blank's layer has as many cations as this one. What HSE06 adds to the blank is taken from a blank with eight. No cell was tested for whether bonds still join the silica to the hafnia.", "check_against_measurements": "At this dose the method failed its check. With La, Al and Y, mean shifts from the blank were 0.165 V off, where predicting no shift gives 0.166, though the three came out in the measured order. From the stack with no layer, which wasn't the check's zero, they were 0.05 V off. The measured values were interpolated or scaled from other doses, and the other elements and quantities are unchecked at this one. No measured shift was compared for Ga. No measured shift was compared for Sn.", "limits": "There is no silicon channel, gate metal or fixed charge, and the layer was put at the interface by hand. The potentials have no explicit long-range electrostatics. PET-MAD's energies favour large dipoles more than r²SCAN's do, so it probably exaggerates differences between layers. The slab's free faces can set its gap. The melt's height is fixed by an assumed volume for each oxide, which the added thickness mostly repeats.", "note": "This is one small glass. Its step scatters from glass to glass by 0.6 to 1.2 V, depending on the layer, so only the mean of many is a prediction. A state's shares are as the DFT code divides it among the atoms, and another division would give other shares.", "zero_of_the_shifts": "The blank only adds HfO₂ to HfO₂, which should shift nothing, yet its vacuum step lies 0.21 ± 0.05 V from that of the stack with no layer, for an unknown cause. So the zero of these shifts is unsure by about that much, and those from the blank were mostly more negative than the measured ones.", "threshold_shift_of_all_cells_V": {"mean": 0.028, "standard_error": 0.079, "cells": 119, "mean_from_the_stack_with_no_layer": 0.277}, "r2SCAN": {"vacuum_step_hafnia_less_silica_eV": -0.63, "slab_gap_eV": 1.651, "highest_filled_state_shares": {"Si": 0.0, "O": 0.95, "Hf": 0.05, "Ga": 0.0, "Sn": 0.0}, "lowest_empty_state_shares": {"Si": 0.03, "O": 0.54, "Hf": 0.02, "Ga": 0.0, "Sn": 0.42}, "threshold_shift_V": -1.191, "largest_force_left_eV_per_angstrom": 0.291, "dopants": {"Ga": {"effective_coordination_number": 3.97, "oxygen_bond_angstrom": 1.877, "share_of_its_oxygens_on_Si": 0.44, "share_of_its_oxygens_on_Hf": 0.89}, "Sn": {"effective_coordination_number": 3.89, "oxygen_bond_angstrom": 1.949, "share_of_its_oxygens_on_Si": 0.75, "share_of_its_oxygens_on_Hf": 0.25}}, "Si_O_Si_bridges": 40, "oxygens_on_one_Si": 16, "O_O_bonds": 0}, "structure_from_the_learned_potentials": {"cell_angstrom": [10.5, 10.5, 28.0], "elements": "Si Si Si O O O O O Si O O O O O O O O O Si O Si O O O Si O O O O O Si O Si O O Si Si O Si Si Si O O O Si O O O Si O O Si O Si Si O O O O O O O O Si O O O Si Si O Si Si Hf O O Hf Hf O Hf O O O O O O Hf O Hf O Hf Hf O O Hf Hf O O O O Hf O O Hf O O O O Hf Hf Hf O Hf O O O O O Hf O O O O O Hf O Hf Hf O Hf O O O Hf O Hf O O O O O Hf O O O Ga O Sn O O Sn O O Ga O O", "tags": "10100011001001011011010010101011010110001111011001101101000110010101100012212221222112122222121212221112112111221111212111212122111122222121112111111111111", "positions_angstrom": [[6.685, 8.318, 10.944], [5.356, 6.507, 5.936], [5.553, 1.57, 9.26], [4.18, 5.397, 5.775], [1.628, 4.806, 5.703], [1.114, 8.47, 7.87], [4.514, 2.139, 10.349], [3.132, 2.905, 12.395], [8.049, 5.33, 6.148], [6.78, 2.412, 8.601], [0.897, 7.571, 13.503], [6.089, 2.103, 6.084], [2.906, 4.525, 7.999], [5.273, 9.516, 14.548], [0.042, 10.028, 6.071], [7.504, 4.48, 11.938], [0.936, 6.488, 16.973], [6.75, 5.894, 5.343], [3.292, 5.471, 9.287], [7.992, 9.311, 10.936], [1.043, 8.726, 6.278], [5.689, 8.191, 9.675], [2.514, 9.02, 5.719], [9.442, 9.755, 8.404], [0.306, 0.912, 9.63], [4.476, 9.098, 7.622], [5.726, 8.756, 12.143], [7.927, 3.803, 6.656], [1.442, 1.84, 10.238], [8.487, 1.21, 6.853], [8.409, 5.654, 11.278], [4.964, 5.744, 13.021], [0.017, 8.71, 9.028], [9.663, 6.114, 12.166], [3.513, 2.834, 6.062], [0.311, 3.514, 14.061], [7.931, 0.458, 10.862], [0.571, 7.324, 5.617], [4.574, 1.642, 6.435], [4.758, 7.742, 8.456], [4.418, 2.042, 11.976], [9.268, 1.132, 10.176], [6.482, 0.499, 10.048], [4.431, 0.535, 12.512], [0.358, 5.767, 6.056], [8.904, 5.099, 9.807], [0.707, 9.829, 10.023], [5.62, 6.753, 7.519], [9.351, 6.058, 8.582], [2.054, 5.193, 10.331], [7.307, 6.831, 11.107], [4.083, 9.208, 6.041], [3.164, 6.734, 14.868], [10.305, 6.393, 13.64], [9.804, 0.37, 7.275], [9.779, 7.375, 9.45], [4.896, 7.964, 5.317], [0.142, 5.61, 7.677], [4.504, 1.344, 8.04], [7.804, 1.195, 12.278], [9.056, 6.668, 14.637], [0.369, 1.413, 7.98], [4.37, 0.25, 5.618], [2.34, 7.977, 14.159], [9.456, 5.36, 5.321], [3.214, 8.741, 13.02], [3.315, 7.041, 8.622], [4.639, 9.512, 13.079], [8.152, 6.336, 15.937], [8.207, 6.273, 7.468], [3.06, 4.377, 6.376], [7.349, 2.369, 7.065], [2.709, 7.644, 16.943], [9.818, 5.229, 22.627], [6.322, 8.036, 22.682], [7.962, 0.179, 18.436], [1.072, 9.187, 22.251], [9.82, 10.478, 22.628], [8.069, 3.936, 22.256], [4.687, 5.129, 10.062], [1.07, 7.717, 20.861], [1.068, 5.192, 20.669], [2.819, 5.229, 22.623], [4.319, 8.868, 17.543], [9.286, 3.1, 14.4], [2.82, 1.353, 21.153], [2.703, 3.954, 17.975], [8.072, 9.186, 22.256], [6.317, 2.786, 22.683], [6.319, 1.35, 21.158], [1.069, 3.937, 22.251], [8.068, 2.465, 20.869], [4.252, 3.758, 15.71], [2.821, 6.603, 21.153], [8.268, 3.81, 18.284], [4.578, 10.442, 20.67], [1.485, 8.736, 18.139], [2.821, 8.039, 22.678], [4.575, 5.193, 20.671], [4.57, 3.936, 22.253], [5.648, 2.987, 12.425], [2.831, 6.364, 19.024], [0.886, 0.127, 18.497], [8.071, 7.716, 20.867], [6.578, 6.69, 15.619], [7.862, 2.128, 17.325], [8.069, 5.189, 20.673], [4.532, 5.141, 18.54], [6.181, 7.913, 17.532], [2.661, 2.544, 16.506], [4.572, 7.717, 20.865], [9.818, 1.35, 21.156], [8.408, 4.94, 16.703], [6.048, 3.922, 17.977], [6.57, 4.071, 14.846], [6.093, 6.491, 18.986], [8.069, 10.44, 20.673], [7.548, 2.845, 13.478], [6.319, 5.227, 22.63], [9.714, 1.201, 19.119], [4.481, 6.365, 16.958], [10.197, 3.773, 18.464], [1.068, 10.442, 20.669], [6.003, 2.673, 16.294], [9.823, 8.038, 22.679], [4.672, 0.108, 18.528], [4.574, 9.187, 22.254], [1.068, 2.466, 20.862], [1.044, 5.188, 18.547], [1.513, 2.896, 14.921], [6.243, 1.265, 19.086], [10.009, 6.509, 19.108], [6.321, 6.6, 21.157], [4.57, 2.467, 20.863], [9.819, 6.601, 21.154], [6.32, 10.477, 22.632], [2.821, 10.479, 22.621], [2.089, 8.863, 15.48], [2.818, 2.789, 22.677], [9.614, 9.528, 18.025], [4.949, 5.519, 14.941], [2.87, 0.856, 19.084], [9.82, 2.788, 22.68], [1.354, 1.171, 16.953], [5.56, 4.764, 11.669], [0.582, 5.114, 14.19], [1.713, 3.478, 11.21], [0.263, 3.255, 12.436], [8.383, 7.483, 17.068], [7.265, 9.978, 14.723], [6.763, 1.512, 14.79], [6.983, 9.884, 16.75], [10.17, 7.792, 17.799], [4.44, 1.444, 16.886], [6.468, 9.234, 18.983]]}, "structure_after_r2SCAN": {"cell_angstrom": [10.5, 10.5, 28.0], "elements": "Si Si Si O O O O O Si O O O O O O O O O Si O Si O O O Si O O O O O Si O Si O O Si Si O Si Si Si O O O Si O O O Si O O Si O Si Si O O O O O O O O Si O O O Si Si O Si Si Hf O O Hf Hf O Hf O O O O O O Hf O Hf O Hf Hf O O Hf Hf O O O O Hf O O Hf O O O O Hf Hf Hf O Hf O O O O O Hf O O O O O Hf O Hf Hf O Hf O O O Hf O Hf O O O O O Hf O O O Ga O Sn O O Sn O O Ga O O", "tags": "10100011001001011011010010101011010110001111011001101101000110010101100012212221222112122222121212221112112111221111212111212122111122222121112111111111111", "positions_angstrom": [[6.579, 8.317, 10.946], [5.356, 6.507, 5.936], [5.527, 1.64, 9.275], [4.18, 5.397, 5.775], [1.628, 4.806, 5.703], [1.114, 8.47, 7.87], [4.454, 2.315, 10.267], [3.067, 3.001, 12.367], [8.049, 5.33, 6.148], [6.78, 2.412, 8.601], [0.654, 7.896, 13.401], [6.089, 2.103, 6.084], [2.906, 4.525, 7.999], [5.066, 9.729, 14.39], [0.042, 10.028, 6.071], [7.471, 4.582, 11.952], [0.644, 7.174, 16.863], [6.75, 5.894, 5.343], [3.267, 5.492, 9.264], [7.897, 9.275, 10.98], [1.043, 8.726, 6.278], [5.626, 8.288, 9.668], [2.514, 9.02, 5.719], [9.442, 9.755, 8.404], [0.198, 0.92, 9.684], [4.476, 9.098, 7.622], [5.623, 8.805, 12.134], [7.927, 3.803, 6.656], [1.235, 1.915, 10.359], [8.487, 1.21, 6.853], [8.35, 5.744, 11.243], [4.882, 5.949, 12.935], [0.017, 8.71, 9.028], [9.492, 6.391, 12.144], [3.513, 2.834, 6.062], [0.144, 3.907, 14.089], [7.836, 0.406, 11.062], [0.571, 7.324, 5.617], [4.574, 1.642, 6.435], [4.758, 7.742, 8.456], [4.364, 2.201, 11.885], [9.166, 1.091, 10.388], [6.419, 0.672, 10.264], [4.4, 0.667, 12.343], [0.358, 5.767, 6.056], [8.891, 5.123, 9.826], [0.659, 9.844, 10.045], [5.62, 6.753, 7.519], [9.351, 6.058, 8.582], [2.027, 5.248, 10.304], [7.135, 6.805, 11.022], [4.083, 9.208, 6.041], [2.919, 7.051, 14.663], [10.02, 6.78, 13.634], [9.804, 0.37, 7.275], [9.756, 7.386, 9.441], [4.896, 7.964, 5.317], [0.142, 5.61, 7.677], [4.504, 1.344, 8.04], [7.645, 0.877, 12.68], [8.739, 7.264, 14.507], [0.369, 1.413, 7.98], [4.37, 0.25, 5.618], [2.111, 8.296, 14.002], [9.456, 5.36, 5.321], [3.025, 8.942, 12.803], [3.315, 7.041, 8.622], [4.46, 9.643, 12.883], [7.896, 6.912, 15.859], [8.207, 6.273, 7.468], [3.06, 4.377, 6.376], [7.349, 2.369, 7.065], [2.445, 8.294, 16.894], [9.515, 5.925, 22.515], [6.018, 8.732, 22.57], [7.75, 0.871, 18.324], [0.769, 9.883, 22.14], [9.517, 11.175, 22.516], [7.766, 4.632, 22.144], [4.681, 5.187, 10.011], [0.767, 8.413, 20.749], [0.765, 5.889, 20.557], [2.516, 5.925, 22.511], [4.077, 9.525, 17.379], [9.174, 3.269, 14.379], [2.517, 2.05, 21.041], [2.426, 4.611, 17.931], [7.769, 9.882, 22.144], [6.014, 3.482, 22.571], [6.016, 2.046, 21.046], [0.766, 4.633, 22.139], [7.764, 3.162, 20.758], [4.073, 4.366, 15.78], [2.518, 7.299, 21.041], [8.028, 4.491, 18.312], [4.275, 11.138, 20.558], [1.268, 9.459, 18.0], [2.518, 8.735, 22.566], [4.272, 5.89, 20.559], [4.267, 4.633, 22.141], [5.613, 3.119, 12.358], [2.545, 7.063, 18.882], [0.605, 0.791, 18.42], [7.768, 8.412, 20.755], [6.319, 7.213, 15.508], [7.62, 2.799, 17.276], [7.766, 5.886, 20.561], [4.224, 5.801, 18.458], [5.905, 8.48, 17.371], [2.417, 3.088, 16.57], [4.27, 8.414, 20.753], [9.515, 2.047, 21.044], [8.152, 5.544, 16.659], [5.788, 4.577, 17.995], [6.455, 4.54, 14.855], [5.79, 7.18, 18.868], [7.766, 11.137, 20.561], [7.364, 3.327, 13.632], [6.016, 5.923, 22.518], [9.42, 1.875, 19.003], [4.217, 7.015, 16.845], [9.936, 4.431, 18.424], [0.765, 11.138, 20.557], [5.737, 3.263, 16.425], [9.52, 8.735, 22.567], [4.375, 0.709, 18.475], [4.271, 9.883, 22.142], [0.765, 3.162, 20.75], [0.757, 5.868, 18.466], [1.468, 3.433, 14.844], [5.934, 1.915, 18.918], [9.71, 7.17, 18.992], [6.018, 7.297, 21.045], [4.268, 3.164, 20.752], [9.516, 7.298, 21.043], [6.017, 11.173, 22.52], [2.518, 11.176, 22.51], [1.953, 9.313, 15.236], [2.515, 3.485, 22.565], [9.352, 10.167, 17.939], [4.694, 6.041, 14.871], [2.575, 1.601, 18.918], [9.517, 3.485, 22.568], [0.95, 1.867, 16.859], [5.485, 4.926, 11.63], [0.098, 5.503, 14.385], [1.619, 3.583, 11.229], [0.161, 3.772, 12.448], [8.11, 8.081, 16.954], [6.782, 10.664, 14.502], [6.318, 2.037, 14.777], [6.976, 10.375, 16.398], [9.871, 8.437, 17.681], [4.185, 1.98, 16.792], [6.234, 9.944, 18.669]]}, "run_times": ["melt and quench of 2 cells with the learned potential PET-MAD, 64 runs (155 atoms): 1,915 to 4,981 s each on 4 vCPUs (AMD EPYC, Intel Xeon).", "r²SCAN relaxation, 128 runs (155 atoms): 108 to 999 s each on 16 vCPUs (AMD EPYC, Intel Xeon).", "HSE06 single point, 4 runs (155 atoms): 549 to 798 s each on 16 vCPUs (AMD EPYC, Intel Xeon)."]}